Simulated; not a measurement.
{"property": "hyperfine couplings of a paramagnetic defect, as ESR and ENDOR would see them", "host": "monoclinic HfO₂", "formula": "HfO2", "defect": "Al on a site of Hf next to Lu on a site of Hf", "symbol": "Al_Hf–Lu_Hf", "charge": -1, "spin_S": "1/2", "method": "Every coupling is calculated by DFT, and not measured, in the plane-wave PAW program VASP 6.6.1 (a patched build), with the tensors as in Szász, Hornos, Marsman and Gali (Phys. Rev. B 88, 075202). Each is under its method's name: the screened hybrid HSE06; DD-PBE0, an unscreened hybrid with a share of 1/ε∞ = 0.22 of exact exchange (with ε∞ from r²SCAN in our DFT code); the meta-GGA r²SCAN; or the GGA PBEsol. With less exact exchange a trapped carrier tends to spread further. The cell has 144 sites, on r²SCAN's lattice from our DFT code, with the Γ point alone, a cutoff of 400 eV and the PAW files Al_GW, Hf_sv, Lu and O. The starting structure and the spin came from an earlier search over sites, shapes and spins, in r²SCAN and HSE06 in our DFT code. HSE06 relaxed it at that spin, aiming at forces under 0.05 eV/Å. Each method was then made self-consistent at that one structure and spin, from HSE06's orbitals. The contact term includes VASP's perturbative term for the core's polarisation at O, which VASP finds with a GGA's potential in every method. It leaves out the frozen core's polarisation at Al, Hf and Lu. No quadrupole coupling is given for Lu and Hf, as the field gradient there depends too much on the PAW file or on spin–orbit coupling. The calculation is scalar-relativistic, with no spin–orbit coupling, and so has no g shift and no orbital term. It has no vibrations either. Nuclear spins, moments and abundances are from EasySpin's table, after Stone (IAEA INDC(NDS)-0658 and 0650).", "lab_check": "For nuclei other than transition-metal guests' own, the method passed its check against 73 measured couplings of 45 centres: HSE06's median error in a coupling's size was 7%, with 65 within 30%. DD-PBE0's was 7%, r²SCAN's 10% and PBEsol's 19%. HSE06's median error in 16 measured quadrupole couplings' sizes was 8%, and 58 of 71 centres had the point group of their source's model. Signs weren't checked, and many of the measured values were read from abstracts or from others' tables. Another 8 measured centres have no finished calculation.", "known_error": "In tests in HSE06 on a few centres, the largest coupling of the atom with the most spin changed by up to 7% in a cell twice as large (5 centres, in SiC, AlN, Si₃N₄ and HfO₂), by up to 3% with a higher cutoff and finer grids (9 centres), and by under 1% when relaxed further (10). In the first two of those tests, weaker couplings changed by up to 11% and 6%. All of those were at the Γ point. For five more centres in smaller cells of InGaZnO₄, In₂O₃ and ZnO, three of them at a mean-value point, the higher cutoff and finer grids changed none by over 4%. In narrower gaps the spin reaches further, and the errors are larger: for Se⁺ in Si, in PBEsol, 512 sites on a mesh changed the nearest Si's coupling by about 20%, and a weaker one by over a factor of two. Each PAW file was tested on a few small radicals or free ions, against all-electron X2C in PySCF in the same functional, with the coupling's operator by our own code. Each isotope below has VASP's error in a for the worst test with s-like spin, and for the worst with pure p or d spin, whose a comes from polarisation alone, where there was such a test. Those errors are percentages of the all-electron HSE06 value, and a positive one lies on the side away from zero. With p or d spin, much of r²SCAN's and PBEsol's difference from HSE06 in a is this error in the core's treatment, so b and the atoms' spins compare the functionals more fairly. The field gradients weren't tested in that way. Quadrupole couplings of B, Zn, Ga, Ge and In may be somewhat off. Searching 61 defects again, with three times the random moves, found a lower state at 7 of their 183 stable charges (4%).", "definitions": "Couplings are for H = S·A·I, with the state's whole spin S, and include the sign of the isotope's magnetic moment. The isotropic part a is the contact term. The axial part b is half of the dipolar principal value of largest size, so an axial tensor has a + 2b along its axis and a − b across it. At g = 2, 28.0 MHz splits a line by 1 mT. Vzz is the electric field gradient's principal value of largest size, and η is |Vxx − Vyy|/|Vzz|. In the methods other than HSE06, b and Vzz are from the principal values whose axes lie nearest to HSE06's. An atom's spin is the net spin, in electrons, of all the space that is nearer to it than to any other atom, so a vacancy's is shared among its neighbours. The parts by angular momentum are those within its PAW sphere, which misses much of a diffuse orbital and can take in some of a neighbour's. Places are in Å from the defect's middle. They and the axes are in the Cartesian frame of the primitive cell below. A small v is a vacancy.", "notes": ["In the search this charge was never the lowest, at any Fermi level in the gap, so it would be seen only out of equilibrium, as after light or irradiation.", "The quadrupole coupling of Al may be somewhat too small, through its PAW file."], "structure_in_HSE06": {"in_words": "One Lu lies on a 7-fold site of Hf, with 7 O at 2.13 to 2.57 Å. One Al lies 0.34 Å from a 7-fold site of Hf, with 6 O at 1.85 to 2.16 Å. Those two atoms are 3.99 Å apart.", "atoms_as_element_x_y_z_spin": ["Lu -1.40 1.38 0.33 0.01", "Al 1.40 -1.38 -0.33 -0.01", "O -0.23 -2.26 -0.40 0.01", "O 0.78 0.07 0.69 0.56", "O 0.71 -0.54 -1.93 0.01", "O 2.48 -2.69 -1.29 0.00", "O 2.13 -2.49 1.24 0.00", "O -0.21 2.98 -0.42 0.00", "O 3.00 -0.11 -1.02 0.00", "O -0.62 2.08 2.27 0.00", "O -2.13 -0.11 -1.12 0.00", "O -3.02 2.57 1.36 0.00", "O -2.56 -0.18 1.57 0.00", "O -2.59 2.50 -1.33 0.00", "O 2.70 0.06 1.71 0.41"]}, "spin_on_all_atoms_by_element": {"HSE06": {"Al": -0.01, "Hf": -0.02, "Lu": 0.01, "O": 1.02}, "DD-PBE0": {"Al": -0.01, "Hf": -0.02, "Lu": 0.01, "O": 1.02}, "r²SCAN": {"Al": -0.01, "Hf": -0.02, "Lu": 0.01, "O": 1.01}, "PBEsol": {"Al": 0.0, "Hf": -0.01, "Lu": 0.01, "O": 1.0}}, "isotopes": {"¹⁷⁵Lu": {"I": "7/2", "γ/2π_MHz/T": 4.862, "Q_barn": 3.49, "natural_abundance_percent": 97.41, "tests_on_radicals": {"with pure d spin": "none", "with s-like spin": {"all_electron_a_in_HSE06_MHz": 5765, "VASP's_error_percent": {"HSE06": 9, "r²SCAN": 11, "PBEsol": 10}}, "VASP's_error_in_b_in_HSE06_percent": 13}}, "²⁷Al": {"I": "5/2", "γ/2π_MHz/T": 11.103, "Q_barn": 0.1466, "natural_abundance_percent": 100.0, "tests_on_radicals": {"with s-like spin": {"all_electron_a_in_HSE06_MHz": 640, "VASP's_error_percent": {"HSE06": -1, "r²SCAN": -5, "PBEsol": 0}}, "with pure p spin": {"all_electron_a_in_HSE06_MHz": -118, "VASP's_error_percent": {"HSE06": 4, "r²SCAN": 11, "PBEsol": -4}}, "VASP's_error_in_b_in_HSE06_percent": 0}}, "¹⁷O": {"I": "5/2", "γ/2π_MHz/T": -5.774, "Q_barn": -0.0256, "natural_abundance_percent": 0.038, "tests_on_radicals": {"with s-like spin": {"all_electron_a_in_HSE06_MHz": -275, "VASP's_error_percent": {"HSE06": 3, "r²SCAN": 15, "PBEsol": 6}}, "with pure p spin": {"all_electron_a_in_HSE06_MHz": -58.8, "VASP's_error_percent": {"HSE06": 5, "r²SCAN": 69, "PBEsol": 19}}, "VASP's_error_in_b_in_HSE06_percent": 2}}, "¹⁷⁷Hf": {"I": "7/2", "γ/2π_MHz/T": 1.728, "Q_barn": 3.37, "natural_abundance_percent": 18.6, "tests_on_radicals": {"with pure d spin": "none", "with s-like spin": {"all_electron_a_in_HSE06_MHz": 511, "VASP's_error_percent": {"HSE06": 10, "r²SCAN": 10, "PBEsol": 12}}, "VASP's_error_in_b_in_HSE06_percent": -7}}}, "about_the_shells": "No symmetry was imposed on the runs. The approximate point group has those of the crystal's operations that keep the nearby atoms within 0.07 Å (0.2 Å in a flexible network, if its bonds match), and the main spins and their couplings within 15%, in HSE06 or on a mesh if one was run. Spins and tensors are averaged over it, since the supercell and its k-point often have less symmetry than the defect. Where they split like nuclei by more than that, the group found is too low. A shell is the nuclei of one element that lie about as far from the defect's middle and whose principal values match within about 5% of the largest, by symmetry or by chance. Its values are their mean, and its place, neighbours and axis are those of one of them. Only the defect's own atoms, those with the most spin and the most strongly coupled are given, and none that lies nearly as close to the defect's image in the next cell. The values are for one frozen structure, whose spin can be gathered on fewer atoms than ESR finds. A real centre that hops or tunnels between like distortions shows their average, and one on another of the host's sites may differ.", "approximate_point_group": "C1", "shells": [{"nucleus": "¹⁷⁵Lu", "count": 1, "role": "the defect's own", "place_Å": "-1.40 1.38 0.33", "from_the_nearest_atom_with_the_most_spin_Å": 2.57, "neighbours": "7 O at 2.13 to 2.57 Å", "spin_on_each_atom": {"HSE06": 0.009, "DD-PBE0": 0.009, "r²SCAN": 0.011, "PBEsol": 0.013}, "spin_in_its_sphere_in_HSE06": {"s": 0.001, "p": 0.003, "d": 0.003, "f": 0.002}, "isotropic_a_MHz": {"HSE06": 36.5, "DD-PBE0": 37.2, "r²SCAN": 43.6, "PBEsol": 38.4}, "axial_b_MHz": {"HSE06": 9.68, "DD-PBE0": 9.76, "r²SCAN": 10.6, "PBEsol": 10.8}, "principal_values_in_HSE06_MHz": [55.8, 26.9, 26.7], "axis_of_b_in_HSE06": "0.81 -0.58 0.10"}, {"nucleus": "²⁷Al", "count": 1, "role": "the defect's own", "place_Å": "1.40 -1.38 -0.33", "from_the_nearest_atom_with_the_most_spin_Å": 1.89, "neighbours": "6 O at 1.85 to 2.16 Å", "spin_on_each_atom": {"HSE06": -0.006, "DD-PBE0": -0.005, "r²SCAN": -0.005, "PBEsol": -0.004}, "spin_in_its_sphere_in_HSE06": {"s": -0.002, "p": -0.003, "d": -0.001}, "isotropic_a_MHz": {"HSE06": -13.7, "DD-PBE0": -13.2, "r²SCAN": -13.1, "PBEsol": -11.9}, "axial_b_MHz": {"HSE06": 0.83, "DD-PBE0": 0.84, "r²SCAN": 0.73, "PBEsol": 0.77}, "principal_values_in_HSE06_MHz": [-14.8, -14.2, -12.0], "axis_of_b_in_HSE06": "-0.16 0.80 0.58", "quadrupole_coupling_eQVzz/h_MHz": {"HSE06": -3.28, "DD-PBE0": -3.3, "r²SCAN": -3.32, "PBEsol": -3.5}, "η_in_HSE06": 0.43}, {"nucleus": "¹⁷O", "count": 1, "role": "the one with the most spin in HSE06", "place_Å": "0.78 0.07 0.69", "neighbours": "1 Al at 1.89 Å, 1 Hf at 2.14 Å and 1 Lu at 2.57 Å", "spin_on_each_atom": {"HSE06": 0.564, "DD-PBE0": 0.556, "r²SCAN": 0.528, "PBEsol": 0.481}, "spin_in_its_sphere_in_HSE06": {"s": 0.011, "p": 0.47}, "isotropic_a_MHz": {"HSE06": -55.5, "DD-PBE0": -52.3, "r²SCAN": -82.4, "PBEsol": -35.6}, "core's_part_of_a_in_HSE06_MHz": 75.7, "axial_b_MHz": {"HSE06": -88.5, "DD-PBE0": -87.3, "r²SCAN": -83.1, "PBEsol": -73.1}, "principal_values_in_HSE06_MHz": [-232, 33.4, 32.7], "axis_of_b_in_HSE06": "0.93 0.07 0.37", "quadrupole_coupling_eQVzz/h_MHz": {"HSE06": -9.67, "DD-PBE0": -9.51, "r²SCAN": -8.83, "PBEsol": -7.69}, "η_in_HSE06": 0.63}, {"nucleus": "¹⁷O", "count": 1, "place_Å": "2.70 0.06 1.71", "from_the_nearest_atom_with_the_most_spin_Å": 2.18, "neighbours": "3 Hf at 2.10 to 2.15 Å and 1 O at 2.18 Å", "spin_on_each_atom": {"HSE06": 0.407, "DD-PBE0": 0.408, "r²SCAN": 0.406, "PBEsol": 0.393}, "spin_in_its_sphere_in_HSE06": {"s": 0.011, "p": 0.352}, "isotropic_a_MHz": {"HSE06": -70.4, "DD-PBE0": -67.4, "r²SCAN": -87.2, "PBEsol": -48.7}, "core's_part_of_a_in_HSE06_MHz": 57.5, "axial_b_MHz": {"HSE06": -67.4, "DD-PBE0": -67.5, "r²SCAN": -66.9, "PBEsol": -62.5}, "principal_values_in_HSE06_MHz": [-205, -3.17, -2.84], "axis_of_b_in_HSE06": "0.79 0.19 0.59", "quadrupole_coupling_eQVzz/h_MHz": {"HSE06": -5.7, "DD-PBE0": -5.73, "r²SCAN": -5.55, "PBEsol": -5.21}, "η_in_HSE06": 0.27}, {"nucleus": "¹⁷⁷Hf", "count": 1, "place_Å": "1.05 1.00 2.61", "from_the_nearest_atom_with_the_most_spin_Å": 2.14, "neighbours": "7 O at 2.02 to 2.30 Å", "spin_on_each_atom": {"HSE06": -0.017, "DD-PBE0": -0.016, "r²SCAN": -0.015, "PBEsol": -0.011}, "spin_in_its_sphere_in_HSE06": {"s": -0.001, "p": -0.001, "d": -0.017}, "isotropic_a_MHz": {"HSE06": -23.4, "DD-PBE0": -22.3, "r²SCAN": -19.9, "PBEsol": -14.9}, "axial_b_MHz": {"HSE06": 0.91, "DD-PBE0": 0.91, "r²SCAN": 0.93, "PBEsol": 1.02}, "principal_values_in_HSE06_MHz": [-24.9, -23.7, -21.6], "axis_of_b_in_HSE06": "0.30 -0.45 0.84"}, {"nucleus": "¹⁷⁷Hf", "count": 1, "place_Å": "3.63 1.41 0.33", "from_the_nearest_atom_with_the_most_spin_Å": 3.17, "neighbours": "7 O at 2.07 to 2.21 Å", "spin_on_each_atom": {"HSE06": -0.005, "DD-PBE0": -0.005, "r²SCAN": -0.005, "PBEsol": -0.003}, "spin_in_its_sphere_in_HSE06": {"d": -0.004}, "isotropic_a_MHz": {"HSE06": -8.21, "DD-PBE0": -8.07, "r²SCAN": -8.83, "PBEsol": -7.87}, "axial_b_MHz": {"HSE06": -0.36, "DD-PBE0": -0.35, "r²SCAN": -0.39, "PBEsol": -0.32}, "principal_values_in_HSE06_MHz": [-8.92, -8.0, -7.71], "axis_of_b_in_HSE06": "0.42 0.75 -0.52"}, {"nucleus": "¹⁷O", "count": 1, "place_Å": "4.95 -0.49 3.24", "from_the_nearest_atom_with_the_most_spin_Å": 4.92, "neighbours": "3 Hf at 2.04 to 2.13 Å", "spin_on_each_atom": {"HSE06": 0.012, "DD-PBE0": 0.013, "r²SCAN": 0.016, "PBEsol": 0.02}, "spin_in_its_sphere_in_HSE06": {"p": 0.01}, "isotropic_a_MHz": {"HSE06": -2.71, "DD-PBE0": -2.65, "r²SCAN": -3.67, "PBEsol": -2.04}, "core's_part_of_a_in_HSE06_MHz": 1.71, "axial_b_MHz": {"HSE06": -2.24, "DD-PBE0": -2.32, "r²SCAN": -2.87, "PBEsol": -3.33}, "principal_values_in_HSE06_MHz": [-7.2, -0.52, -0.42], "axis_of_b_in_HSE06": "0.75 -0.44 0.49", "quadrupole_coupling_eQVzz/h_MHz": {"HSE06": -0.67, "DD-PBE0": -0.63, "r²SCAN": -0.48, "PBEsol": -0.41}, "η_in_HSE06": 0.97}, {"nucleus": "¹⁷⁷Hf", "count": 1, "place_Å": "3.23 -1.59 2.94", "from_the_nearest_atom_with_the_most_spin_Å": 3.72, "neighbours": "7 O at 2.03 to 2.28 Å", "spin_on_each_atom": {"HSE06": 0.0, "DD-PBE0": 0.0, "r²SCAN": 0.0, "PBEsol": 0.001}, "spin_in_its_sphere_in_HSE06": {"d": -0.001}, "isotropic_a_MHz": {"HSE06": -3.81, "DD-PBE0": -3.73, "r²SCAN": -5.69, "PBEsol": -5.0}, "axial_b_MHz": {"HSE06": 1.04, "DD-PBE0": 1.05, "r²SCAN": 0.99, "PBEsol": 1.09}, "principal_values_in_HSE06_MHz": [-5.04, -4.66, -1.74], "axis_of_b_in_HSE06": "0.11 0.83 -0.55"}], "agreement_between_methods": {"about": "Each is against HSE06. The overlap is 1 − Σ|s − s′|/Σ(|s| + |s′|) over all atoms, and is 1 where their spins are the same. The counts and the mean are over the shells above that have a principal value of 5 MHz or more in HSE06, and the mean is of the changes' sizes, in the principal value whose axis lies nearest to that of HSE06's largest. DD-PBE0 has nearly HSE06's share of exact exchange in this host, so their agreement is little test.", "DD-PBE0": {"overlap_of_the_atoms'_spins": 0.99, "shells_with_the_same_sign_of_a": "8 of 8", "same_strongest_shell": true, "mean_change_in_the_largest_principal_value_percent": 2}, "r²SCAN": {"overlap_of_the_atoms'_spins": 0.96, "shells_with_the_same_sign_of_a": "8 of 8", "same_strongest_shell": true, "mean_change_in_the_largest_principal_value_percent": 15}, "PBEsol": {"overlap_of_the_atoms'_spins": 0.91, "shells_with_the_same_sign_of_a": "8 of 8", "same_strongest_shell": true, "mean_change_in_the_largest_principal_value_percent": 18}}, "host_crystal": {"space_group": "P2_1/c", "primitive_cell_Å": ["5.1136 0.0000 -0.0068", "0.0000 5.1816 0.0000", "-0.8647 0.0000 5.2237"], "supercell_matrix": [[-1, 2, -1], [1, 2, 1], [2, -1, -1]], "nearest_image_Å": 12.4}, "run_times": ["a rough start in PBEsol or PBEsol+U, an HSE06 relaxation, and the couplings in HSE06 and then in the three other methods, in VASP (144 atoms): 11,160 s on 16 vCPUs (AMD EPYC)."]}